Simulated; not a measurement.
{"formula": "CdS", "space_group": "P6_3mc", "property": "core-level shift in X-ray photoemission", "of": {"line": "S 2p", "reference": "2H-TaS₂, in space group 194"}, "method": {"name": "r²SCAN without spin–orbit coupling, with a core electron taken out of one atom in a supercell of 72 atoms, and the valence electrons relaxed (ΔSCF). Our own script subtracts the reference crystal's result", "program": "VASP 6.6.1, with our DFT code and pydefect 0.10.1 for a charged supercell's images", "known_error": "In our tests on 31 lines of mostly covalent crystals with a gap and no oxygen or halogen, it missed the measured shifts by 0.3 eV on average, usually too high, and by about 0.9 in diamond, AlN and ZnS, while in ionic oxides most shifts were about 1 eV too high."}, "notes": ["The hole leaves the supercell charged. The screening part includes a correction of +0.31 eV for its periodic images, with the electrons' permittivity of 5.4 that our DFT code gives in r²SCAN.", "Counted from the valence band's top, as the known error's measurements of such crystals are too, a shift tells as much of that top as of the atom's charge. Counted from the Fermi level, as most spectra are, the line would lie higher by up to that top's real distance from the conduction band. The top is r²SCAN's, whose error differs between kinds of state, so a small shift between two crystals with unlike tops may be the functional's.", "A positive shift is a higher binding energy than the reference's. The initial-state part is from the level's depth in the ground state, and the screening part is positive where the hole is screened less well than in the reference. Satellites, vibrations and surfaces are left out.", "The level's depth is from the crystal's own cell, and the screening part from two runs of the supercell with the same settings, with the hole and without. There the hole's atom is a species of its own, and the others may have softer PAW files.", "The reference was calculated at its measured structure.", "The remaining notes are on the crystal's structure and ground state.", "The gap in r²SCAN+rVV10 is typically 20 to 30% too narrow, by our tests."], "values": {"binding_energy_from_the_valence_band_top_eV": 160.57, "binding_energy_shift_eV": -0.24, "initial_state_part_eV": -0.83, "screening_part_eV": 0.59, "counted_from": "the valence band's top", "reference_counted_from": "the Fermi level"}, "structure": {"cell": {"a": 4.145, "c": 6.733}, "sites": [["Cd", "2b", "1/3", "2/3", 0], ["S", "2b", "1/3", "2/3", 0.377]], "relaxed_in": "r²SCAN+rVV10", "starting_structure": "a measured one from the Crystallography Open Database"}, "ground_state": {"method": "r²SCAN+rVV10", "program": "our DFT code", "energy_above_hull_meV_per_atom": 0, "magnetic_order": "none"}, "run_times": {"this_property": ["Our DFT code, r²SCAN DFPT permittivity and Born charges with their ground state (4 atoms, 245 k-points, 245-point k-mesh for the density and further k-points of its own for the field's response): 30 s on 4 vCPUs (AMD EPYC).", "pydefect, image-charge correction: 1 s on 4 vCPUs (AMD EPYC).", "Its runs, timed or not, include those on its reference."]}}